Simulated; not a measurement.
{"formula": "MoBe2", "space_group": "P6_3/mmc", "property": "phonon spectrum", "method": {"name": "harmonic phonons by finite displacements in r²SCAN", "program": "The DFT code for the forces and phonopy 4.13 for the interpolation, with our own scripts for the force constants and sums", "known_error": "In our tests on crystals that r²SCAN makes metals without moments, the entropy at 298 K was typically 2% from the measured one and at worst 13% too low (13 crystals), the highest optical frequency at Γ, without any longitudinal shift, typically 4% and at worst 14% (14), and the zone's boundary wasn't tested."}, "notes": ["The force constants are from frozen waves at 8 distinct wavevectors, on a superlattice that is at least 14 Å across.", "The electrons are smeared by 0.15 eV, which weakens any anomaly that comes from the Fermi surface.", "The sums over the modes are given whether or not the crystal survives to each temperature, and leave out anharmonicity, thermal expansion and the electrons' part.", "The k-points can move a metal's low modes far: in our tests a denser mesh raised one by half in one metal, and made a large imaginary one real in another.", "An instability that the Fermi surface causes between the calculated wavevectors could be missed, as could a weak one to a uniform strain.", "The Debye temperature is that of a Debye spectrum with the same mean frequency, and can lie far from the usual one, which rests on the sound waves.", "The dispersion's lines are in the reciprocal axes of the conventional cell, and run from Γ up to the wave that doubles the primitive cell. A point with * is interpolated, which is least sure for the lowest branches, and can make a real mode imaginary."], "structure": {"cell": {"a": 4.437, "c": 7.291}, "sites": [["Mo", "4f", "1/3", "2/3", 0.0623], ["Be", "2a", 0, 0, 0], ["Be", "6h", 0.8303, 0.6606, 0.25]], "relaxed_in": "r²SCAN", "starting_structure": "a calculated one from the Materials Project"}, "values": {"has_imaginary_modes": false, "highest_frequency_cm-1": 697, "optical_frequencies_at_gamma_cm-1": [167, 167, 211, 211, 212, 212, 229, 230, 264, 373, 405, 405, 417, 417, 454, 454, 467, 481, 492, 505, 505, 524, 529, 529, 571, 571, 598, 598, 610, 611, 611, 693, 694], "frequencies_at_zone_boundary_cm-1": {"A": [112, 112, 112, 112, 165, 165, 221, 221, 221, 221, 264, 264, 409, 409, 409, 409, 413, 413, 473, 473, 473, 473, 477, 477, 558, 558, 558, 558, 570, 570, 605, 605, 605, 605, 697, 697], "M": [172, 174, 197, 201, 207, 214, 219, 221, 227, 230, 241, 258, 375, 423, 437, 460, 460, 472, 491, 497, 498, 499, 505, 510, 511, 520, 536, 543, 555, 566, 569, 575, 583, 605, 644, 662], "L": [185, 185, 192, 192, 201, 201, 210, 210, 240, 240, 257, 257, 422, 422, 427, 427, 470, 470, 490, 490, 491, 491, 503, 503, 529, 529, 541, 541, 561, 561, 569, 569, 588, 588, 654, 654]}, "dispersion_cm-1": {"(ζ, 0, 0)": {"ζ = 0": [0, 0, 0, 167, 167, 211, 211, 212, 212, 229, 230, 264, 373, 405, 405, 417, 417, 454, 454, 467, 481, 492, 505, 505, 524, 529, 529, 571, 571, 598, 598, 610, 611, 611, 693, 694], "ζ = 1/4*": [106, 109, 158, 180, 186, 214, 221, 222, 231, 237, 240, 258, 372, 412, 422, 428, 441, 458, 463, 477, 486, 501, 506, 507, 522, 528, 528, 569, 573, 576, 587, 591, 601, 605, 668, 672], "ζ = 1/2": [172, 174, 197, 201, 207, 214, 219, 221, 227, 230, 241, 258, 375, 423, 437, 460, 460, 472, 491, 497, 498, 499, 505, 510, 511, 520, 536, 543, 555, 566, 569, 575, 583, 605, 644, 662]}, "(ζ, ζ, 0)": {"ζ = 0": [0, 0, 0, 167, 167, 211, 211, 212, 212, 229, 230, 264, 373, 405, 405, 417, 417, 454, 454, 467, 481, 492, 505, 505, 524, 529, 529, 571, 571, 598, 598, 610, 611, 611, 693, 694], "ζ = 1/3": [194, 194, 200, 200, 206, 221, 222, 225, 225, 230, 234, 234, 376, 445, 453, 453, 466, 466, 473, 478, 478, 508, 508, 511, 528, 531, 531, 548, 548, 573, 573, 578, 607, 615, 621, 621], "ζ = 1/2": [172, 174, 197, 201, 207, 214, 219, 221, 227, 230, 241, 258, 375, 423, 437, 460, 460, 472, 491, 497, 498, 499, 505, 510, 511, 520, 536, 543, 555, 566, 569, 575, 583, 605, 644, 662]}, "(0, 0, ζ)": {"ζ = 0": [0, 0, 0, 167, 167, 211, 211, 212, 212, 229, 230, 264, 373, 405, 405, 417, 417, 454, 454, 467, 481, 492, 505, 505, 524, 529, 529, 571, 571, 598, 598, 610, 611, 611, 693, 694], "ζ = 1/4*": [60, 60, 92, 150, 150, 211, 216, 216, 218, 218, 243, 269, 382, 406, 406, 414, 414, 460, 460, 460, 471, 480, 491, 491, 542, 542, 543, 568, 568, 597, 600, 600, 610, 610, 695, 696], "ζ = 1/2": [112, 112, 112, 112, 165, 165, 221, 221, 221, 221, 264, 264, 409, 409, 409, 409, 413, 413, 473, 473, 473, 473, 477, 477, 558, 558, 558, 558, 570, 570, 605, 605, 605, 605, 697, 697]}}, "density_of_states": {"bin_width_cm-1": 40, "percent_of_modes": [0, 0, 1, 3, 8, 17, 5, 0, 0, 2, 8, 10, 13, 11, 12, 5, 4, 1]}, "mean_frequency_cm-1": 416, "mean_frequency_by_element_cm-1": {"Mo": 214, "Be": 516}, "debye_temperature_of_the_mean_frequency_K": 797, "widest_gap_cm-1": 103, "branch_groups": [{"branches": 12, "range_cm-1": [0, 269], "kinetic_energy_percent": {"Mo": 97}}, {"branches": 24, "range_cm-1": [372, 697], "kinetic_energy_percent": {"Be": 99}}], "zero_point_energy_meV_per_atom": 77.3, "vibrational_free_energy_meV_per_atom": {"50 K": 77, "100 K": 77, "200 K": 72, "298 K": 60, "600 K": -9, "1000 K": -154}, "vibrational_entropy_J_per_K_mol_atoms": {"50 K": 0.3, "100 K": 2.1, "200 K": 8.1, "298 K": 14.2, "600 K": 28.6, "1000 K": 40.7}, "isochoric_heat_capacity_J_per_K_mol_atoms": {"50 K": 1.0, "100 K": 4.9, "200 K": 12.8, "298 K": 17.7, "600 K": 22.7, "1000 K": 24.1}, "isochoric_specific_heat_at_298_K_J_per_g_K": 0.467, "mean_on_site_force_constant_N_per_m": {"Mo": 278, "Be": 145}, "rms_displacement_along_one_axis_at_298_K_Å": {"Mo": 0.048, "Be": 0.071}, "rms_displacement_along_one_axis_at_0_K_Å": {"Mo": 0.03, "Be": 0.062}, "rms_displacement_by_axis_at_298_K_Å": {"Mo": {"c": 0.047, "perpendicular to c": 0.048}, "Be": {"c": 0.072, "perpendicular to c": 0.07}}}, "ground_state": {"method": "r²SCAN", "program": "dft", "energy_above_hull_meV_per_atom": 0, "magnetic_order": "none"}, "notes_on_the_results": {"notes": ["The zone's boundary is listed only where a wave doubles the cell. The softest mode there has 89% of its kinetic energy on Mo and 11% on Be, and moves the atoms mostly perpendicular to c. Mo moves furthest."]}, "run_times": {"this_property": ["r²SCAN single point (12 atoms, 1,152 k-points): 16 s on 4 vCPUs (Intel Xeon).", "r²SCAN single point, 39 runs: from 19 s (12 atoms, 1,152 k-points) to 8.8 min (72 atoms, 192 k-points) on 16 vCPUs, summing to 1.8 h.", "phonopy, phonon spectrum and thermal properties from given force constants (12 atoms): 2 s on 4 vCPUs (AMD EPYC).", "phonopy, phonon density of states from given force constants (12 atoms): 2 s on 4 vCPUs (AMD EPYC).", "phonopy, phonon dispersion from given force constants (12 atoms): 2 s on 4 vCPUs (AMD EPYC).", "Together these used 30 vCPU-hours."]}}